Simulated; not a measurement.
{"formula": "Ba2EuReO6", "space_group": "Fm-3m", "property": "surface energy and work function", "of": {"face": "(1 1 1)", "termination": "half a plane of Eu, with Ba at 1.23 Å beneath it as cut"}, "method": {"name": "r²SCAN on a slab", "program": "dft", "known_error": "In our r²SCAN tests on four faces of Fe and Ni, work functions were 0.25 to 1.0 eV too low, and Fe's mean surface energy matched measurement; other magnets' are untested."}, "notes": ["The slab was started in the crystal's magnetic order, and no other was tried at the face.", "Its f electrons can settle in other orbitals than the crystal's, which isn't checked directly. In our tests that moved a metal's surface energy by about 0.1 J/m², and made an oxide's far too high.", "The surface stress is rough: in our test on one face of a metal, it went from 0.8 to 1.9 N/m with the mesh and the thickness.", "The moments are sizes, for each element's outermost atoms, however deep those lie. Each is within a sphere whose radius is about 0.4 of its atom's shortest bond, so a change in that bond at the face changes the value by that alone.", "The cut leaves half of one plane on each side, and a face that ends in a whole plane can have very different values.", "The cut breaks 19.2 Ba–O (3.01 Å) and 9.6 Eu–O (2.32 Å) bonds per nm², for the two new faces together.", "The slab is bare and stoichiometric. A learned potential (PET-OMat) chose its cut and starting positions, from which r²SCAN relaxed it. A reconstruction may have been missed, and no other thickness was tried.", "The values leave out spin–orbit coupling.", "The remaining notes are on the crystal's structure and ground state.", "r²SCAN puts Eu's filled 4f levels too high, which narrows the gap of a compound of divalent Eu or closes it, and its volume can be 5% too small. It also binds trivalent Eu too weakly, by about 0.6 eV for each Eu atom beyond its usual error, in our test against measurement.", "Without a U, r²SCAN can turn an insulating oxide or halide with moments into a metal.", "The magnetic orders were compared without spin–orbit coupling, which is strong on Re, and can change which is lowest.", "r²SCAN can give a metal moments that are too large, or that the real one lacks, and can choose the wrong order."], "caution": "The crystal's structure or ground state is in some doubt; see the notes after the results.", "values": {"surface_energy_J_per_m2": 1.04, "work_function_eV": 1.91, "tensile_surface_stress_averaged_over_directions_N_per_m": 1.6, "outer_atoms_move_out_from_slab_middle_A": {"Eu": -0.05}, "moment_within_spheres_of_topmost_atoms_μB": {"Eu": 6.45, "Re": 0.49}, "their_moment_within_spheres_in_the_crystal_μB": {"Eu": 6.29, "Re": 0.68}}, "structure": {"cell": {"a": 8.503}, "sites": [["Ba", "8c", 0.25, 0.25, 0.25], ["Eu", "4a", 0, 0, 0], ["Re", "4b", 0.5, 0.5, 0.5], ["O", "24e", 0.2724, 0, 0]], "relaxed_in": "r²SCAN", "starting_structure": "a calculated one from the Materials Project", "slab": {"atoms": 60, "thickness_A": 14.7, "surface_cell": {"a": 6.01, "b": 10.41, "gamma": 90.0}}}, "ground_state": {"method": "r²SCAN", "program": "dft", "energy_above_hull_meV_per_atom": 0, "magnetic_order": "ferromagnetic"}, "notes_on_the_results": {"notes": ["Another cut of this face gives 1.03 J/m², as the mean of its two sides.", "The remaining notes are on the crystal's structure and ground state.", "Its Eu has a moment of about 6 μB, which marks it as trivalent, or nearly so. The real trivalent ion has no moment in its ground state, since its orbital moment, which is left out here, cancels its spin. r²SCAN also puts its one empty majority-spin 4f level at or just above the Fermi level, which closes any real gap or makes it far too narrow.", "The Re ions lie on a symmetry axis and, by a rough count from the net moment, may have their d level partly filled. Uniform strains that split it led to no clearly lower state, but no run started from a Jahn–Teller distortion that alternates from ion to ion. So r²SCAN could have missed a gap that needs such a distortion, or an order of the orbitals or charges."]}, "run_times": {"this_property": ["The learned potential PET-OMat, first guess at the structure, which DFT may not use (10 atoms): 10 s on 4 vCPUs (AMD EPYC).", "The learned potential PET-OMat, screening and relaxations of candidate slabs, 3 runs (at most 96 atoms): from 1.9 min (1 face) to 5.0 min (7 faces) on 16 vCPUs, summing to 8.9 min.", "r²SCAN relaxation in a fixed cell, 5 runs (spin-polarised, cell with vacuum): from 84 s (30 atoms, 36 k-points, 7 steps) to 4.8 min (60 atoms, 24 k-points, 8 steps) on 16 vCPUs (Intel Xeon), summing to 14 min.", "r²SCAN single point, 9 runs (spin-polarised): from 61 s (10 atoms, 1,296 k-points) to 4.5 min (20 atoms, 756 k-points) on 16 vCPUs, summing to 20 min.", "r²SCAN single point (10 atoms, 1,134 k-points, spin-polarised): 3.7 min on 4 vCPUs (Intel Xeon).", "Together these used 12 vCPU-hours.", "These runs were for 5 cuts of its faces together."]}}